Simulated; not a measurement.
{"material": "amorphous SiO₂/largely crystalline HfO₂ with an oxide layer of 75% Ta and 25% Sc", "family": "dipole layers between amorphous silica and largely crystalline hafnia", "design": {"dopant": "Sc", "codopant": "Ta", "share": 75}, "added_cations_1e14_per_cm2": {"Sc": 1.81, "Ta": 5.44}, "method": "Learned potentials made this structure. NEP89 quenched the two films, and PET-MAD relaxed them, and then, with every mass set to 25 u, melted the middle of the stack at 5000 K, held it at 3200 K for 4.5 ps, cooled it to 1400 K in 9 ps and then to 100 K, and relaxed it. r²SCAN at 500 eV (PAW, Γ point, dipole correction) then relaxed it for up to 12 steps, towards 0.12 eV/Å. Atoms tagged 0 stayed where the potentials put them, and those tagged 2 moved as one body. The undoped stacks' and crystalline oxides' values were calculated beforehand in the DFT code, with the same PAW files. A threshold shift is the vacuum step of a blank, which is the same stack with a layer of HfO₂, less this stack's.", "check_against_measurements": "This method missed its check: for six elements, differences between mean shifts were 0.32 V off, where 0.25 was allowed and predicting no change gives 0.44. That supports a large change's direction, and not its size. The other quantities are unchecked. Measured with Sc alone, in other stacks: −0.05 V for a whole film of its oxide, with fixed charge taken out (Adachi et al., ECS Transactions 11(4), 157, 2007).", "limits": "There is no silicon channel, gate metal or fixed charge, and the layer was put at the interface by hand. The potentials have no explicit long-range electrostatics. PET-MAD's energies favour large dipoles more than r²SCAN's do, so it probably exaggerates differences between layers. The slab's free faces can set its gap. The melt's height is fixed by an assumed volume for each oxide, which the added thickness mostly repeats.", "note": "This is one small glass. Its step scatters from glass to glass by 0.6 to 1.2 V, depending on the layer, so only the mean of many is a prediction. A state's shares are as the DFT code divides it among the atoms, and another division would give other shares.", "zero_of_the_shifts": "The blank only adds HfO₂ to HfO₂, which should shift nothing, yet its vacuum step lies 0.26 ± 0.05 V from that of the stack with no layer, for an unknown cause. So the zero of these shifts is unsure by about that much, and those from the blank were mostly more negative than the measured ones. This layer's mean shift is negative from the blank and positive from the stack with no layer, so the calculation doesn't show which way it moves a threshold.", "threshold_shift_of_all_cells_V": {"mean": -0.075, "standard_error": 0.071, "cells": 124, "mean_from_the_stack_with_no_layer": 0.193}, "r2SCAN": {"vacuum_step_hafnia_less_silica_eV": -2.852, "slab_gap_eV": 3.0, "highest_filled_state_shares": {"O": 0.95, "Si": 0.03, "Hf": 0.0, "Ta": 0.0, "Sc": 0.01}, "lowest_empty_state_shares": {"O": 0.36, "Si": 0.0, "Hf": 0.15, "Ta": 0.49, "Sc": 0.0}, "threshold_shift_V": 1.884, "largest_force_left_eV_per_angstrom": 0.116, "dopants": {"Sc": {"effective_coordination_number": 4.06, "oxygen_bond_angstrom": 2.027, "share_of_its_oxygens_on_Si": 0.5, "share_of_its_oxygens_on_Hf": 0.25}, "Ta": {"effective_coordination_number": 5.06, "oxygen_bond_angstrom": 1.943, "share_of_its_oxygens_on_Si": 0.25, "share_of_its_oxygens_on_Hf": 0.64}}, "Si_O_Si_bridges": 42, "oxygens_on_one_Si": 12, "O_O_bonds": 0}, "structure_from_the_learned_potentials": {"cell_angstrom": [10.5, 10.5, 30.0], "elements": "O O O Si O O Si O O Si Si Si O O Si Si O Si O Si O Si Si Si O O Si O Si O O O Si Si O O Si O O Si O O Si O O O O O O O O O O Si O Si Si O O Si O O O O O O O O Si O O O O Hf Hf O O O O O O O O Hf Hf O O Hf O O O Hf O O O O Hf Hf O O O O Hf O Hf O O O Hf O Hf Hf O O O O O Hf Hf Hf O O O Hf Hf O O Hf O Hf O O O Hf O Hf O O O O Hf O Hf O O O Ta Ta O O O O O O O Ta O O Ta Ta Sc Ta O O O O O O Sc O", "tags": "01101111001111000100001000001101110101111011110100001100111001111000101021211221222121121211111111222211122221221211122112212211122222112112221111111111111111111111111111", "positions_angstrom": [[9.99, 1.163, 5.562], [7.166, 0.512, 11.398], [5.641, 3.364, 15.103], [6.334, 0.602, 7.352], [0.058, 8.328, 9.468], [7.096, 6.268, 10.147], [9.122, 3.387, 11.288], [0.465, 8.096, 11.982], [8.33, 4.993, 8.055], [7.31, 4.896, 9.319], [0.045, 1.574, 9.445], [4.219, 8.668, 10.06], [9.02, 10.21, 13.138], [10.399, 2.866, 10.431], [10.016, 8.405, 7.943], [2.273, 7.023, 7.172], [2.165, 5.665, 6.274], [7.019, 7.659, 11.022], [5.89, 4.426, 8.638], [10.462, 2.546, 6.351], [2.137, 4.033, 8.344], [7.879, 7.685, 6.129], [3.063, 3.702, 11.874], [8.198, 4.75, 6.438], [9.816, 9.944, 7.442], [5.176, 10.099, 6.8], [4.969, 8.501, 7.022], [7.59, 0.715, 6.334], [8.009, 0.876, 12.758], [2.698, 8.153, 10.5], [8.616, 7.689, 7.566], [1.367, 0.371, 14.649], [9.413, 5.027, 13.651], [1.079, 7.649, 10.579], [2.608, 6.528, 8.697], [7.878, 3.732, 10.3], [9.007, 10.452, 6.117], [9.998, 3.677, 18.617], [3.219, 4.756, 10.66], [7.852, 10.382, 10.059], [2.514, 0.117, 12.306], [3.49, 7.952, 6.578], [2.765, 0.263, 13.898], [7.77, 7.555, 12.443], [9.279, 0.619, 9.819], [3.074, 2.272, 11.111], [8.546, 9.016, 5.365], [9.549, 4.719, 12.08], [6.987, 0.029, 8.717], [0.841, 7.789, 7.221], [8.214, 6.169, 5.595], [1.482, 3.083, 5.991], [3.52, 9.35, 14.349], [4.17, 3.101, 14.394], [6.249, 7.796, 6.284], [5.566, 3.624, 7.239], [2.173, 5.221, 9.524], [7.898, 8.781, 10.217], [1.421, 0.77, 9.821], [2.477, 4.132, 6.759], [10.492, 2.224, 7.934], [8.712, 2.312, 12.43], [6.303, 1.802, 17.314], [3.926, 10.312, 10.112], [5.132, 7.485, 18.983], [5.664, 2.043, 7.552], [4.088, 3.887, 6.611], [4.992, 8.235, 8.611], [2.735, 0.718, 10.812], [6.736, 4.058, 6.191], [1.815, 4.095, 12.874], [9.41, 3.754, 6.008], [3.558, 0.369, 22.621], [9.128, 0.303, 20.552], [2.145, 5.626, 23.106], [1.354, 9.34, 17.252], [0.88, 2.002, 17.088], [8.766, 2.127, 24.585], [8.768, 9.123, 24.587], [10.254, 9.013, 20.628], [1.03, 0.376, 22.821], [6.281, 3.878, 22.821], [0.708, 9.127, 24.632], [3.453, 3.942, 20.567], [10.062, 0.376, 24.213], [10.344, 3.95, 14.576], [2.4, 9.108, 20.838], [2.146, 9.126, 23.106], [2.393, 2.122, 20.952], [8.767, 5.628, 24.588], [7.689, 9.08, 20.948], [6.317, 5.728, 19.082], [2.341, 0.369, 19.09], [2.427, 6.716, 15.736], [2.402, 5.664, 21.023], [10.121, 7.662, 18.456], [3.687, 7.363, 20.466], [6.55, 5.335, 15.514], [8.809, 7.37, 22.628], [3.516, 9.124, 24.579], [8.81, 0.371, 22.63], [0.708, 2.127, 24.634], [1.049, 2.041, 19.134], [5.219, 0.3, 19.089], [9.078, 7.319, 20.506], [6.282, 0.378, 22.82], [3.557, 3.873, 22.623], [1.029, 3.876, 22.818], [4.81, 7.376, 24.208], [7.707, 5.597, 20.958], [7.398, 9.127, 23.113], [2.144, 2.127, 23.105], [7.243, 3.744, 19.129], [5.956, 2.126, 24.634], [0.707, 5.095, 16.715], [2.712, 6.41, 13.289], [7.696, 7.282, 19.031], [4.809, 0.375, 24.206], [10.062, 3.875, 24.212], [10.033, 3.385, 16.555], [10.139, 2.132, 20.639], [1.031, 7.375, 22.82], [6.283, 7.378, 22.822], [8.879, 3.853, 20.434], [4.81, 3.876, 24.207], [5.956, 5.626, 24.635], [5.754, 5.192, 17.342], [0.999, 5.598, 18.644], [10.174, 5.61, 20.224], [7.396, 2.127, 23.112], [3.515, 2.124, 24.576], [3.516, 5.627, 24.577], [0.709, 5.625, 24.632], [10.062, 7.375, 24.212], [7.037, 1.194, 14.072], [6.362, 9.098, 19.336], [3.559, 7.372, 22.621], [7.604, 2.113, 20.978], [4.875, 9.091, 20.849], [8.807, 3.874, 22.63], [7.397, 5.627, 23.114], [5.956, 9.128, 24.634], [3.755, 0.323, 20.516], [7.205, 9.143, 17.397], [4.342, 3.701, 12.891], [8.002, 6.528, 16.332], [1.618, 5.191, 14.505], [7.244, 2.092, 15.738], [3.034, 4.021, 15.167], [2.132, 7.314, 19.021], [10.361, 0.249, 18.882], [7.688, 0.439, 19.178], [9.004, 1.476, 16.073], [10.409, 6.297, 14.013], [4.828, 5.414, 20.375], [3.572, 7.462, 14.526], [9.542, 8.916, 15.714], [5.244, 6.728, 14.827], [1.163, 9.161, 19.053], [6.454, 1.923, 19.251], [0.244, 0.132, 16.151], [8.655, 8.042, 17.087], [5.404, 8.143, 11.095], [3.75, 1.528, 14.316], [4.876, 2.418, 20.244], [7.877, 5.107, 14.028], [2.15, 3.932, 18.992], [7.989, 3.766, 16.227], [9.467, 8.294, 13.197], [0.968, 5.991, 10.336]]}, "structure_after_r2SCAN": {"cell_angstrom": [10.5, 10.5, 30.0], "elements": "O O O Si O O Si O O Si Si Si O O Si Si O Si O Si O Si Si Si O O Si O Si O O O Si Si O O Si O O Si O O Si O O O O O O O O O O Si O Si Si O O Si O O O O O O O O Si O O O O Hf Hf O O O O O O O O Hf Hf O O Hf O O O Hf O O O O Hf Hf O O O O Hf O Hf O O O Hf O Hf Hf O O O O O Hf Hf Hf O O O Hf Hf O O Hf O Hf O O O Hf O Hf O O O O Hf O Hf O O O Ta Ta O O O O O O O Ta O O Ta Ta Sc Ta O O O O O O Sc O", "tags": "01101111001111000100001000001101110101111011110100001100111001111000101021211221222121121211111111222211122221221211122112212211122222112112221111111111111111111111111111", "positions_angstrom": [[9.99, 1.163, 5.562], [7.155, 0.432, 11.344], [5.542, 3.147, 14.967], [6.334, 0.602, 7.352], [0.059, 8.307, 9.474], [7.091, 6.227, 10.184], [9.116, 3.301, 11.208], [0.478, 8.025, 11.997], [8.33, 4.993, 8.055], [7.31, 4.896, 9.319], [0.044, 1.5, 9.393], [4.22, 8.625, 10.048], [9.048, 10.171, 13.096], [10.42, 2.759, 10.418], [10.016, 8.405, 7.943], [2.273, 7.023, 7.172], [2.165, 5.665, 6.274], [6.999, 7.625, 11.024], [5.89, 4.426, 8.638], [10.462, 2.546, 6.351], [2.137, 4.033, 8.344], [7.879, 7.685, 6.129], [3.068, 3.595, 11.724], [8.198, 4.75, 6.438], [9.816, 9.944, 7.442], [5.176, 10.099, 6.8], [4.969, 8.501, 7.022], [7.59, 0.715, 6.334], [8.013, 0.798, 12.672], [2.705, 8.121, 10.524], [8.616, 7.689, 7.566], [1.291, 0.106, 14.523], [9.368, 4.879, 13.523], [1.083, 7.616, 10.573], [2.608, 6.528, 8.697], [7.874, 3.674, 10.24], [9.007, 10.452, 6.117], [9.815, 3.329, 18.439], [3.253, 4.739, 10.614], [7.863, 10.314, 10.02], [2.412, 0.103, 12.165], [3.49, 7.952, 6.578], [2.681, 0.089, 13.745], [7.73, 7.523, 12.459], [9.292, 0.544, 9.803], [3.087, 2.213, 10.902], [8.546, 9.016, 5.365], [9.579, 4.645, 11.959], [6.987, 0.029, 8.717], [0.841, 7.789, 7.221], [8.214, 6.169, 5.595], [1.482, 3.083, 5.991], [3.452, 9.172, 14.117], [4.064, 2.903, 14.27], [6.249, 7.796, 6.284], [5.566, 3.624, 7.239], [2.178, 5.214, 9.505], [7.894, 8.717, 10.201], [1.421, 0.676, 9.683], [2.477, 4.132, 6.759], [10.492, 2.224, 7.934], [8.681, 2.253, 12.374], [6.103, 1.495, 17.118], [3.941, 10.26, 10.053], [4.924, 7.108, 18.76], [5.664, 2.043, 7.552], [4.088, 3.887, 6.611], [4.992, 8.235, 8.611], [2.72, 0.658, 10.673], [6.736, 4.058, 6.191], [1.783, 3.908, 12.712], [9.41, 3.754, 6.008], [3.325, -0.026, 22.384], [8.911, -0.061, 20.321], [1.913, 5.231, 22.869], [1.156, 8.999, 17.037], [0.738, 1.702, 16.894], [8.533, 1.732, 24.349], [8.535, 8.728, 24.35], [10.034, 8.663, 20.437], [0.798, -0.019, 22.584], [6.049, 3.482, 22.584], [0.476, 8.732, 24.396], [3.26, 3.539, 20.339], [9.829, -0.02, 23.976], [10.294, 3.771, 14.42], [2.176, 8.735, 20.616], [1.914, 8.73, 22.869], [2.169, 1.727, 20.736], [8.534, 5.232, 24.351], [7.452, 8.696, 20.71], [6.125, 5.372, 18.863], [2.14, 0.002, 18.865], [2.402, 6.499, 15.501], [2.15, 5.266, 20.76], [9.908, 7.362, 18.281], [3.482, 6.986, 20.224], [6.444, 5.101, 15.25], [8.577, 6.975, 22.392], [3.284, 8.728, 24.342], [8.577, -0.024, 22.393], [0.475, 1.732, 24.397], [0.841, 1.674, 18.921], [5.013, -0.076, 18.862], [8.855, 6.974, 20.278], [6.05, -0.017, 22.584], [3.324, 3.478, 22.386], [0.796, 3.481, 22.581], [4.577, 6.981, 23.971], [7.467, 5.232, 20.733], [7.165, 8.732, 22.877], [1.912, 1.732, 22.868], [7.027, 3.375, 18.927], [5.723, 1.731, 24.397], [0.586, 4.838, 16.648], [2.657, 6.21, 13.065], [7.499, 6.913, 18.776], [4.576, -0.02, 23.969], [9.829, 3.48, 23.975], [9.933, 3.144, 16.358], [9.911, 1.76, 20.427], [0.798, 6.98, 22.583], [6.05, 6.982, 22.586], [8.663, 3.49, 20.203], [4.577, 3.48, 23.97], [5.724, 5.23, 24.398], [5.665, 4.948, 17.08], [0.853, 5.22, 18.569], [9.934, 5.257, 20.062], [7.164, 1.732, 22.876], [3.282, 1.729, 24.339], [3.284, 5.232, 24.341], [0.477, 5.23, 24.396], [9.829, 6.98, 23.975], [6.95, 1.031, 13.922], [6.144, 8.722, 19.075], [3.326, 6.976, 22.384], [7.378, 1.715, 20.754], [4.648, 8.713, 20.609], [8.574, 3.479, 22.393], [7.164, 5.232, 22.878], [5.723, 8.733, 24.397], [3.54, -0.048, 20.28], [6.988, 8.773, 17.158], [4.303, 3.521, 12.787], [7.935, 6.235, 16.081], [1.578, 5.02, 14.299], [7.116, 1.874, 15.59], [2.94, 3.826, 15.04], [1.954, 6.967, 18.799], [10.149, -0.11, 18.655], [7.488, 0.067, 18.934], [8.862, 1.228, 15.949], [10.35, 6.135, 13.95], [4.587, 5.031, 20.11], [3.525, 7.284, 14.276], [9.38, 8.655, 15.508], [5.185, 6.52, 14.571], [0.955, 8.801, 18.823], [6.242, 1.536, 19.028], [0.08, -0.123, 15.945], [8.498, 7.746, 16.871], [5.39, 8.104, 11.102], [3.645, 1.34, 14.228], [4.653, 2.022, 20.034], [7.812, 4.88, 13.822], [1.974, 3.515, 18.785], [7.903, 3.535, 16.036], [9.443, 8.231, 13.173], [0.975, 5.958, 10.334]]}, "run_times": ["melt and quench of 2 cells with the learned potential PET-MAD, 64 runs (170 atoms): 2,195 to 5,505 s each on 4 vCPUs (AMD EPYC, Intel Xeon).", "r²SCAN relaxation, 126 runs (170 atoms): 146 to 971 s each on 16 vCPUs (AMD EPYC, Intel Xeon).", "HSE06 single point, 4 runs (170 atoms): 446 to 531 s each on 16 vCPUs (AMD EPYC)."]}